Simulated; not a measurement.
{"formula": "Ge2ON2", "space_group": "Cmc2_1", "property": "pair of antisites", "of": {"defect": "N and O on each other's sites", "charge": 0}, "method": {"name": "r²SCAN supercell, relaxed in a fixed cell", "program": "our DFT code", "known_error": "It wasn't checked against measurement; in our tests larger cells changed it by up to 0.52 eV, and may change it by more where the two atoms aren't neighbours or leave their sites."}, "notes": ["Two nearby atoms of unlike elements, from among N and O, were exchanged in a supercell of 80 atoms that repeats every 11.0 Å, and all atoms were relaxed in the fixed cell.", "Only the neutral defect was calculated, though in a crystal with a gap a charged one may cost less.", "The remaining notes are on the crystal's structure and ground state.", "The gap in r²SCAN is typically 20 to 30% too narrow, by our tests."], "caution": "The crystal's structure or ground state is in some doubt; see the notes after the results.", "structure": {"cell": {"a": 9.33, "b": 5.775, "c": 5.124}, "sites": [["Ge", "8b", 0.1751, 0.1542, 0], ["O", "4a", 0, 0.2404, 0.0817], ["N", "8b", 0.2083, 0.1283, 0.6508]], "relaxed_in": "r²SCAN", "starting_structure": "a measured one from the Crystallography Open Database"}, "values": {"energy_to_exchange_two_nearby_atoms_eV": 1.79}, "ground_state": {"method": "r²SCAN", "program": "our DFT code", "energy_above_hull_meV_per_atom": 4, "magnetic_order": "none"}, "notes_on_the_results": {"notes": ["The cheapest pair is N–O (2.90 Å), whose exchange takes 1.79 eV.", "The mean distance to the atoms that were nearest to each site goes from 1.83 to 1.91 Å with O on N's site (3 Ge, which end at 1.84 to 2.04 Å) and from 1.76 to 1.74 Å with N on O's site (2 Ge).", "The crystal's gap in r²SCAN is 3.39 eV, and the swap leaves 4.0 electrons in it, about 0.5 eV above the valence band.", "A learned potential (PET-OMat) gave DFT its first guesses, and found no other low minimum by pushing the atoms around this pair, leaving aside any in which it goes back. Also relaxed: N–O (2.85 Å), 0.04 eV higher; N–O (3.01 Å), 0.07 eV higher. The relaxation kept any symmetry that the pair has, which may be all that stops its atoms from going back.", "The remaining notes are on the crystal's structure and ground state.", "Only estimates put some other structures of this formula higher, so one may still be lower. They rest partly on a stored DFT result in VASP's r²SCAN, shifted by a fit to the scale of our DFT code's r²SCAN, and partly on structures that a learned potential relaxed, and DFT didn't."]}, "run_times": {"this_property": ["The learned potential PET-OMat, relaxations of a supercell with an antisite pair (80 atoms, 3 defect positions): 81 s on 16 vCPUs (AMD EPYC).", "Our DFT code, r²SCAN relaxation in a fixed cell, 4 runs (80 atoms, 4 k-points): from 9 s (4 steps) to 52 s (5 steps) on 16 vCPUs, summing to 2.1 min.", "Our DFT code, r²SCAN single point, 9 runs (80 atoms): from 12 s (4 k-points, spin-polarised) to 52 s (16 k-points) on 16 vCPUs, summing to 5.6 min.", "Our DFT code, r²SCAN single point, 2 runs (10 atoms): 4 s (32 k-points) and 17 s (128 k-points) on 4 vCPUs (Intel Xeon).", "Together these used 2.4 vCPU-hours.", "Its runs, timed or not, include those on the perfect crystal."]}}